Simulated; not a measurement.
{"conductor": "Ir (fcc)", "grain_boundary": "asymmetric 35.4° boundary (1 -4 1)/(-11 -4 5) (Σ27)", "guest": "O", "series": ["One O atom in each repeat of the asymmetric 35.4° boundary (1 -4 1)/(-11 -4 5) (Σ27) of Ir (fcc)"], "method_of_the_energies": "Plane-wave PAW DFT in our DFT code, at 0 K, without vibrations or spin–orbit coupling. The periodic cell has 200 atoms, and two boundaries about 15 Å apart, which an inversion makes alike. r²SCAN relaxed its atoms (to 0.015 eV/Å, on a coarser mesh, and without the program's test for saddles) and its third vector. The energies are single points on a mesh of 22 k-points in the whole zone, in a single layer along the normal, with a Gaussian smearing of 0.15 eV extrapolated to none, and with the search for lower electronic states on. Those in PBEsol and RPBE are on r²SCAN's structures, scaled evenly to each method's own bulk volume. The plane waves fade out smoothly around 570 eV in r²SCAN, 510 eV in PBEsol and 510 eV in RPBE. The segregation energy is the cost of moving the guest to the boundary from the perfect crystal, so a negative one favours the boundary. In the perfect crystal the guest has the lowest of 4 forms that r²SCAN relaxed, in holes that a learned potential proposed or in an atom's place. That cell is fixed, and has 144 sites and 70 k-points. Any of the host's atoms that are gained or lost count at the bulk's energy. The clean boundary has the same cutoffs and k-points.", "method_of_the_resistance": "Landauer transmission at zero bias between two semi-infinite perfect crystals, from plane-wave PAW DFT in our DFT code, in r²SCAN, PBEsol, LAK (the meta-GGA of Lebeda, Aschebrock and Kümmel) and PBEsol+SOC (with spin–orbit coupling), all on one structure. The junction's potential comes from a slab of 298 atoms, with about 15 Å or more of each crystal, k-points that span 38 Å or more, a Gaussian smearing of 0.1 eV and no search for lower electronic states. Each crystal's potential comes from a bulk run of its own. The plane waves fade out smoothly around 570 eV in r²SCAN, 510 eV in PBEsol, 570 eV in LAK and 510 eV in PBEsol+SOC. The conductance per area, G, is averaged over the electrons' energies at 300 K, with the atoms at rest, and is summed over 50 inequivalent k-points in r²SCAN, on a fixed mesh of 12×8. With G₁ and G₂ the perfect crystals' ballistic conductances, the specific resistance is 1/G − (1/G₁ + 1/G₂)/2, a formula that takes the arriving electrons' directions to be randomised. 1 fΩ m² is 10⁻¹⁵ Ω m². The junction is one boundary of the periodic cell, cut midway to the next on each side, and not relaxed again. The program's second, refined self-consistent run was left out.", "structure_found_by": "The clean boundary is the lowest that r²SCAN relaxed after a search on learned potentials. The learned potential PET-MAD relaxed one O atom in each of 173 of the boundary's holes, which gave 123 unlike sites that lie within 4 Å of its plane and beside a disturbed atom. This series takes that potential's three lowest, and others spread evenly over its ranks. This one was number 40 from the lowest, and r²SCAN relaxed it, with no annealing. The guests repeat with the cell.", "tests": "For three lone O and C atoms at such boundaries in Ru and Cu, finer meshes at the boundary changed the segregation energy by at most 0.025 eV (2.5%). A finer sum over k-points, with 15 Å of each crystal in place of 11, changed the added resistance by at most 3% of itself. Thicker grains weren't tested with a guest. Without one, grains about 1.7 times as thick changed the resistance by 7% in MoSi2, by 4% in Cu and by under 2% in seven other conductors. On 15 ordered grain boundaries in 11 conductors, 25 Å of each crystal in the slab changed the resistance by at most 0.5%. As a second code, SIESTA with TBtrans repeated 21 of our smaller general boundaries and faults in PBEsol, on the same structures and by the same formula. Of those, 9 had guests, and all were drawn at random. Our DFT code's whole resistance differed from SIESTA's by a median 0.9%, and by at most 19%.", "lab_check": "We found no usable measurement of what a known amount of an impurity adds to a boundary's resistance. On elemental metals' clean boundaries this method missed its lab check, as in earlier studies, since real polycrystals resisted up to several times as much. These energies haven't been compared with measurements.", "geometry": {"chosen": "At random, from the boundaries with unlike planes on the two sides that fit a small periodic cell, are turned by over 15° and lie over 10° from a symmetric one, leaving out those near Σ3 to Σ11. It stands for a general boundary, but isn't a draw from a real film's.", "lower grain": {"plane": "(1 -4 1)", "along_x": "[1 0 -1]"}, "upper grain": {"plane": "(-11 -4 5)", "along_x": "[1 -4 -1]"}, "disorientation_deg": 35.4, "that_smallest_equivalent_rotation's_axis_from_the_boundary's_normal_deg": 18, "sigma": 27, "largest_strain_of_either_grain_in_the_plane_percent": 0.0, "r²SCAN_lattice_constants_A": [3.845, 3.845, 3.845]}, "doubts": ["Some of these results are doubtful; see the notes after them."], "guests_per_nm2": 1.06, "segregation_energy_eV": {"r²SCAN": -1.15, "PBEsol": -1.31, "RPBE": -1.06}, "resistance": {"r²SCAN": {"specific_resistance_fOhm_m2": 0.656, "conductance_per_fOhm_m2": 0.8715, "perfect_crystal's_ballistic_conductance_per_fOhm_m2": {"lower grain": 2.06, "upper grain": 2.02}, "percent_of_channels_reflected": {"lower grain": 57.6, "upper grain": 56.8}, "percent_that_must_reflect_for_want_of_a_channel_at_the_same_wavevector_of_this_cell": {"lower grain": 5.0, "upper grain": 3.0}, "change_in_the_resistance_on_every_other_k_point_percent": 1.4}, "PBEsol": {"specific_resistance_fOhm_m2": 0.64, "conductance_per_fOhm_m2": 0.8872, "perfect_crystal's_ballistic_conductance_per_fOhm_m2": {"lower grain": 2.07, "upper grain": 2.03}, "percent_of_channels_reflected": {"lower grain": 57.1, "upper grain": 56.4}, "percent_that_must_reflect_for_want_of_a_channel_at_the_same_wavevector_of_this_cell": {"lower grain": 5.0, "upper grain": 3.0}, "change_in_the_resistance_on_every_other_k_point_percent": 1.2}, "LAK": {"specific_resistance_fOhm_m2": 0.689, "conductance_per_fOhm_m2": 0.8415, "perfect_crystal's_ballistic_conductance_per_fOhm_m2": {"lower grain": 2.02, "upper grain": 1.98}, "percent_of_channels_reflected": {"lower grain": 58.4, "upper grain": 57.6}, "percent_that_must_reflect_for_want_of_a_channel_at_the_same_wavevector_of_this_cell": {"lower grain": 5.0, "upper grain": 3.0}, "change_in_the_resistance_on_every_other_k_point_percent": 1.5}, "PBEsol+SOC": {"specific_resistance_fOhm_m2": 0.677, "conductance_per_fOhm_m2": 0.8368, "perfect_crystal's_ballistic_conductance_per_fOhm_m2": {"lower grain": 1.94, "upper grain": 1.93}, "percent_of_channels_reflected": {"lower grain": 56.8, "upper grain": 56.5}, "percent_that_must_reflect_for_want_of_a_channel_at_the_same_wavevector_of_this_cell": {"lower grain": 4.0, "upper grain": 3.0}, "change_in_the_resistance_on_every_other_k_point_percent": 0.1}}, "its_range_across_methods_as_percent_of_their_mean": 7.4, "resistivity_that_one_such_boundary_across_a_line_every_10_nm_would_add_uOhm_cm": {"r²SCAN": 6.56, "PBEsol": 6.4, "LAK": 6.89, "PBEsol+SOC": 6.77}, "the_clean_boundary": {"r²SCAN_energy_J_m2": 1.98, "specific_resistance_fOhm_m2": {"r²SCAN": 0.622, "PBEsol": 0.611, "LAK": 0.649, "PBEsol+SOC": 0.649}}, "added_resistance": {"fOhm_m2": {"r²SCAN": 0.034, "PBEsol": 0.029, "LAK": 0.04, "PBEsol+SOC": 0.029}, "as_percent_of_the_clean": {"r²SCAN": 5.5, "PBEsol": 4.8, "LAK": 6.1, "PBEsol+SOC": 4.4}, "agreement": "Every method has the resistance rise.", "fOhm_m2_on_every_other_k_point": {"r²SCAN": 0.034, "PBEsol": 0.03, "LAK": 0.039, "PBEsol+SOC": 0.028}}, "the_boundary": {"about": "In r²SCAN, against the perfect crystal with as many atoms. An atom is disturbed if its dozen or so nearest neighbours lie, as a root mean square, over 0.27 Å from their places on either side. Those counts, the distances and the holes are of the host's atoms alone. A guest's neighbours reach to 1.25 times its shortest bond to another element, allowing for the atoms' sizes.", "guests": [{"height_over_the_boundary's_plane_A": 0.7, "neighbours_A": [["Ir", 2.02], ["Ir", 2.06], ["Ir", 2.13], ["Ir", 2.19]], "Voronoi_volume_A3": 13.0, "Bader_charge_e": -0.91}], "the_guest_in_the_bulk": {"sort": "in an atom's place", "neighbours_A": [["Ir", 1.98], ["Ir", 1.98], ["Ir", 1.98]], "Voronoi_volume_A3": 13.6, "Bader_charge_e": -0.85}, "farthest_that_a_host_atom_moved_A": 1.2, "with_the_guests": {"repeat's_area_A2": 94.1, "excess_volume_A3_per_A2": 0.49, "disturbed_atoms_per_nm2": 38.3, "thickness_of_their_layer_A": 6.7, "change_in_pairs_within_3.28_A_per_nm2": {"Ir–Ir": -29.8}, "shortest_distances_A": {"Ir–Ir": {"here": 2.41, "in_the_bulk": 2.72}}, "roomiest_hole's_distance_to_its_atoms_A": {"here": 2.3, "in_the_bulk": 1.92}}, "clean": {"repeat's_area_A2": 94.1, "excess_volume_A3_per_A2": 0.39, "disturbed_atoms_per_nm2": 39.3, "thickness_of_their_layer_A": 6.6, "change_in_pairs_within_3.28_A_per_nm2": {"Ir–Ir": -24.4}, "shortest_distances_A": {"Ir–Ir": {"here": 2.48, "in_the_bulk": 2.72}}, "roomiest_hole's_distance_to_its_atoms_A": {"here": 2.18, "in_the_bulk": 1.92}}}, "structure": {"repeat_in_the_plane_A": [[8.1564, 0.0, 0.0], [2.7188, 11.5349, 0.0]], "lower_crystal": {"fills_the_heights_below_A": 0.0, "vectors_A": [[-2.7188, 0.0, 0.0], [0.0, -11.5349, 0.0], [1.3594, -4.4858, 0.4531]], "atoms_A": [["Ir", 0.68, 2.243, -0.227]]}, "atoms_between_A": [["Ir", 10.216, 9.288, 0.247], ["Ir", 7.481, 9.299, 0.25], ["Ir", 4.757, 9.299, 0.281], ["Ir", 6.121, 4.807, 0.665], ["Ir", 8.828, 4.81, 0.674], ["Ir", 3.403, 4.813, 0.678], ["Ir", 2.021, 0.311, 1.112], ["Ir", 4.758, 0.327, 1.132], ["Ir", 7.483, 0.327, 1.15], ["Ir", 8.838, 7.381, 1.594], ["Ir", 6.106, 7.355, 1.604], ["Ir", 3.41, 7.381, 1.628], ["Ir", 7.462, 2.874, 1.99], ["Ir", 4.775, 2.866, 1.998], ["Ir", 2.031, 2.879, 2.012], ["Ir", 8.864, 9.924, 2.484], ["Ir", 6.102, 9.928, 2.506], ["Ir", 3.425, 9.955, 2.529], ["Ir", 7.471, 5.453, 2.926], ["Ir", 2.02, 5.43, 2.928], ["Ir", 4.776, 5.435, 2.932], ["Ir", 3.348, 0.951, 3.379], ["Ir", 6.143, 0.957, 3.394], ["Ir", 0.71, 0.968, 3.466], ["Ir", 7.431, 8.021, 3.874], ["Ir", 2.07, 7.999, 3.882], ["Ir", 4.753, 8.008, 3.935], ["Ir", 3.43, 3.486, 4.213], ["Ir", 8.771, 3.524, 4.223], ["Ir", 6.141, 3.509, 4.295], ["Ir", 7.482, 10.609, 4.666], ["Ir", 10.233, 10.607, 4.731], ["Ir", 4.73, 10.696, 4.99], ["Ir", 3.399, 6.042, 5.092], ["Ir", 6.13, 6.09, 5.261], ["Ir", 8.807, 6.116, 5.267], ["Ir", 4.758, 1.617, 5.519], ["Ir", 7.51, 1.622, 5.674], ["Ir", 8.798, 8.777, 5.916], ["Ir", 6.09, 8.68, 6.189], ["Ir", 1.951, 3.928, 6.276], ["Ir", 3.33, 8.42, 6.319], ["Ir", 4.777, 4.082, 6.486], ["Ir", 7.415, 4.219, 6.599], ["Ir", 1.808, 1.332, 6.845], ["Ir", 6.634, 11.24, 6.946], ["O", 9.305, 10.184, 7.51], ["Ir", 3.16, 5.815, 7.591], ["Ir", 9.089, 7.175, 7.69], ["Ir", 4.489, 10.249, 7.795], ["Ir", 7.771, 0.37, 7.92], ["Ir", 5.442, 1.782, 8.055], ["Ir", 3.174, 3.222, 8.394], ["Ir", 6.815, 6.207, 8.504], ["Ir", 9.084, 4.707, 8.55], ["Ir", 4.665, 7.744, 8.62], ["Ir", 2.315, 9.127, 8.847], ["Ir", 8.077, 10.74, 9.019], ["Ir", 3.189, 0.708, 9.208], ["Ir", 0.916, 2.132, 9.314], ["Ir", 6.816, 3.689, 9.373], ["Ir", 4.584, 5.174, 9.641], ["Ir", 2.296, 6.661, 9.864], ["Ir", 8.131, 8.165, 9.907], ["Ir", 5.917, 9.649, 10.084], ["Ir", 3.642, 11.124, 10.205], ["Ir", 6.824, 1.135, 10.331], ["Ir", 4.59, 2.608, 10.551], ["Ir", 2.296, 4.092, 10.744], ["Ir", 8.176, 5.612, 10.867], ["Ir", 5.925, 7.088, 10.954], ["Ir", 3.648, 8.576, 11.099], ["Ir", 9.532, 10.073, 11.265], ["Ir", 4.565, 0.041, 11.427], ["Ir", 2.281, 1.528, 11.61], ["Ir", 8.167, 3.017, 11.713], ["Ir", 5.929, 4.53, 11.881], ["Ir", 3.67, 6.022, 12.065], ["Ir", 9.525, 7.53, 12.228], ["Ir", 7.269, 9.018, 12.341], ["Ir", 5.008, 10.5, 12.491], ["Ir", 8.178, 0.461, 12.63], ["Ir", 5.931, 1.955, 12.794], ["Ir", 3.662, 3.447, 12.953], ["Ir", 1.375, 4.948, 13.1], ["Ir", 7.273, 6.453, 13.263], ["Ir", 5.02, 7.939, 13.396], ["Ir", 2.753, 9.434, 13.533], ["Ir", 8.635, 10.933, 13.696], ["Ir", 3.644, 0.896, 13.858], ["Ir", 1.37, 2.391, 13.994], ["Ir", 7.282, 3.883, 14.175], ["Ir", 5.021, 5.371, 14.303], ["Ir", 2.739, 6.876, 14.441], ["Ir", 8.639, 8.377, 14.623], ["Ir", 6.365, 9.866, 14.768], ["Ir", 4.101, 11.354, 14.897], ["Ir", 7.281, 1.32, 15.068], ["Ir", 5.013, 2.808, 15.21], ["Ir", 2.746, 4.302, 15.357]], "upper_crystal": {"fills_the_heights_above_A": 15.44, "vectors_A": [[8.1564, 0.0, 0.0], [2.7188, 11.5349, 0.0], [-2.2657, 1.4953, 0.151]], "atoms_A": [["Ir", 2.746, 4.31, 15.364]]}}, "notes_on_the_results": {"doubts": ["The host has changed its form, which the added resistance includes. With the guests taken out again, r²SCAN relaxes it to 0.75 eV a repeat above the clean form, where it has 0.645 fΩ m² against the clean form's 0.622."]}, "run_times": ["relaxations of the guest in the boundary's holes, on the learned potential PET-MAD (200 atoms): 585 s on 32 vCPUs (Intel Xeon).", "r²SCAN relaxation of the boundary with its guest, in our DFT code (200 atoms): 26 s on one H100.", "r²SCAN relaxation of the clean boundary, in our DFT code (198 atoms): 70 s on 32 vCPUs (AMD EPYC).", "relaxations of the guest in the perfect crystal's holes, on the learned potential PET-MAD (145 atoms): 149 s on 32 vCPUs (AMD EPYC).", "r²SCAN relaxation of the guest in the perfect crystal, in our DFT code, 4 runs (144 to 145 atoms): 18 to 30 s each on one H200.", "r²SCAN single point of the perfect supercell, in our DFT code, 2 runs (144 atoms): 12 to 70 s each on one H200.", "r²SCAN single point of the guest in the perfect crystal, in our DFT code (144 atoms): 111 s on one H200.", "PBEsol relaxation of the bulk, in our DFT code (1 atoms): 6 s on 16 vCPUs (AMD EPYC).", "PBEsol single point of the guest in the perfect crystal, in our DFT code (144 atoms): 69 s on one H200.", "PBEsol single point of the perfect supercell, in our DFT code (144 atoms): 47 s on one H200.", "RPBE relaxation of the bulk, in our DFT code (1 atoms): 9 s on 16 vCPUs (AMD EPYC).", "RPBE single point of the guest in the perfect crystal, in our DFT code (144 atoms): 69 s on one H200.", "RPBE single point of the perfect supercell, in our DFT code (144 atoms): 40 s on one H200.", "r²SCAN single point of the bicrystal with its guests, in our DFT code (200 atoms): 91 s on one H100.", "r²SCAN single points of the grains' perfect crystals, in our DFT code (1 atoms): 15 s on one H200.", "PBEsol single point of the bicrystal with its guests, in our DFT code (200 atoms): 1,798 s on 32 vCPUs (Intel Xeon).", "PBEsol single points of the grains' perfect crystals, in our DFT code (1 atoms): 12 s on one H100.", "RPBE single point of the bicrystal with its guests, in our DFT code (200 atoms): 1,666 s on 32 vCPUs (AMD EPYC 9755).", "RPBE single points of the grains' perfect crystals, in our DFT code (1 atoms): 11 s on one H100.", "r²SCAN single point of the bicrystal, in our DFT code (198 atoms): 78 s on one H200.", "PBEsol single point of the bicrystal, in our DFT code (198 atoms): 35 s on one H100.", "RPBE single point of the bicrystal, in our DFT code (198 atoms): 37 s on one H100.", "r²SCAN transmission in our DFT code, 3 runs (297 to 298 atoms): 256 to 269 s each on one H100.", "PBEsol transmission in our DFT code, 2 runs (297 to 298 atoms): 212 to 238 s each on one H100.", "LAK transmission in our DFT code, 2 runs (297 to 298 atoms): 265 to 275 s each on one H100.", "transmission in our DFT code, with no result as it ran out of memory, 2 runs: 151 to 172 s each on one H100.", "PBEsol+SOC transmission in our DFT code, in which at least one calculation stopped for want of memory, 2 runs: 4 to 10 s each on 32 vCPUs (AMD EPYC, Intel Xeon).", "PBEsol+SOC transmission in our DFT code, 2 runs (297 to 298 atoms): 2,375 to 2,487 s each on one H100.", "r²SCAN relaxation of the boundary with its guests taken out again, in our DFT code (198 atoms): 633 s on 32 vCPUs (Intel Xeon)."]}